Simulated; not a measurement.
{"material": "amorphous Y₂O₃", "defect": "Cl in place of O", "method": "These results are calculated by density functional theory, in the hybrid HSE06 unless a key names another functional. The film is modelled by 6 periodic cells, with no surface, which were chosen from 12 for a low energy and a wide gap. First the learned potential PET-MAD-S 1.6 quenched them from the melt at about 600 K/ps, with springs to keep hot anions from pairing. r²SCAN then aged each by keeping whichever of over 100 local disturbances lowered it, and r²SCAN+rVV10 relaxed it to zero stress. Plain r²SCAN then relaxed its atoms once more. Each site is a random O atom of a cell. The film only relaxes about the defect, and isn't melted or annealed with it, so an impurity that was there during growth may be bonded otherwise. Our plane-wave PAW DFT code relaxed each charge at fixed volume and spin, first in r²SCAN (500 eV) from distorted starts and from the neighbouring charges' structures, and then in HSE06 (450 eV) from the best of those, at the k-point (¼, ¼, ¼), with Γ too for the band edges. Spin–orbit coupling and zero-point motion are left out. Charged cells have Kumagai and Oba's correction, and vertical levels that of Gake et al., both in our own code, with the film's dielectric constants from perturbation theory in r²SCAN, at Γ in one to three of its cells.", "known_error": "In our tests, mostly on vacancies, H and main-group guests in oxides and nitrides, a site's thermodynamic level in HSE06 moved by 0.05 eV in VASP at the same structures (root mean square), by 0.2 in a cell four times as large, and by 0.2 with 60% more starts, which moved a mean of six sites by 0.1. Most hardly moved, and a few by 1 eV or more. Those starts moved HSE06's vertical levels by 0.4 eV, and formation energies in both HSE06 and r²SCAN by 0.2, apart from two sites in Si₃N₄. Where we compared them, HSE06's gaps of such cells lay from about 1.5 eV under measured ones (SiO₂ and AlN) to about 1 over (Nb₂O₅), so whether a level near an edge is in a real film's gap isn't settled.", "check_against_measurements": "In HSE06, eleven vertical levels in amorphous oxides were 0.9 eV from measured absorption, photoemission and detrapping energies (root mean square), which misses our bar of 0.6, though an absorption also has the attraction that these leave out. The error in a change was 1.2 eV, against 2.1 for predicting none. HSE06's thermodynamic levels in two silicate glasses failed against redox potentials in melts: under 80% of pairs were in order, and changes were worse than predicting none. A melt compensates each charge and these cells don't, and the errors follow the defect's charge, by about 1 eV for each unit.", "definitions": "A level is the Fermi level at which two relaxed charges are equal in energy, whatever barrier lies between them. A vertical level keeps the atoms of its first charge, and has no attraction between electron and hole. Each method's edges are its own highest filled and lowest empty levels of the same cell with nothing added. They can be tail states, and they and the film's own traps can lie on the miscoordinated atoms that a fast quench leaves. U is the level at which a charge gains an electron less that at which it loses one. It is given only at sites where every carrier is on or beside the defect, so its mean needn't be the difference of the mean levels. A carrier counts as spread if under about half of it lies in a sphere of 15 atoms' volume. So small a cell can't hold a shallow, hydrogen-like state. A state with no unpaired electron is spin-restricted. Each method has its own state of each charge, which is the lowest that it found, except that one with a spread carrier has to be 0.7 eV lower to count, and one with a carrier trapped elsewhere 0.5 eV. Charges that weren't tried can be lower, as the film itself can trap further carriers. A bond is any contact within 0.45 Å of the covalent radii's sum that no third atom bridges at over 80°. Formation energies have the Fermi level at the method's own valence edge, and exchange atoms with Cl₂ molecules and O₂ molecules. They leave out what the glass itself gained, where undoing the defect shows a gain. An atom's spin or share is that in its Voronoi cell.", "charges_tried": ["+1", "0", "−1"], "site": "2 of 6", "place_angstrom": [8.5, 4.75, 6.51], "bonds_of_the_O_that_was_there_in_r2scan": "Y at 2.25, Y at 2.26, Y at 2.31, Y at 2.32 Å", "the_host_cells_atoms_by_number_of_bonds_in_r2scan": {"O": {"3": 4, "4": 47, "5": 11, "6": 1}, "Y": {"5": 3, "6": 27, "7": 12}}, "structure_before_relaxing_made_from_the_r2scan_host": {"lattice_angstrom": [[11.455, 0.092, 0.089], [0.092, 11.572, -0.126], [0.09, -0.124, 11.455]], "positions_angstrom": {"O1": [4.15, 7.59, 1.45], "O2": [3.32, 0.15, 6.39], "O3": [3.83, 10.41, 1.2], "O4": [8.92, -0.12, 9.25], "O5": [6.04, 8.79, 7.03], "O6": [9.26, 0.54, 0.74], "O7": [3.21, 8.21, 4.24], "O8": [7.37, 13.41, 3.68], "O9": [1.26, 9.61, 11.35], "O10": [6.5, 11.57, 6.21], "O11": [5.16, 11.05, 3.72], "O12": [8.3, 5.73, 9.24], "O13": [3.01, 2.7, 5.67], "O14": [9.29, 10.28, 6.3], "O15": [1.17, 6.9, 1.52], "O16": [6.45, 7.54, 3.89], "O17": [9.6, 9.3, 11.13], "O18": [0.4, 8.62, 5.49], "O19": [8.01, 2.88, 9.54], "O20": [9.29, 7.41, 6.0], "O21": [3.98, 9.68, 9.86], "O22": [5.86, 2.96, 6.08], "O23": [5.26, 3.22, 8.71], "O24": [3.63, 4.9, 2.21], "O25": [6.92, 2.19, 1.05], "O26": [11.32, 3.53, 6.54], "O27": [2.97, 9.13, 7.36], "O28": [8.6, 8.38, 8.49], "O29": [8.04, 9.95, 3.77], "O30": [5.69, 5.8, 7.68], "O31": [11.65, 6.33, 7.05], "O32": [6.07, 7.44, 9.97], "O33": [3.59, 5.32, 4.93], "O34": [9.76, 6.69, 3.42], "O35": [2.46, 3.6, 8.33], "O36": [0.7, 0.8, 0.2], "O37": [7.3, 8.3, 1.05], "O38": [4.67, 4.47, 11.12], "O39": [4.44, 2.32, 3.11], "O40": [-0.59, 4.27, 9.55], "O41": [10.25, 3.59, 0.99], "O42": [6.17, 0.18, 9.04], "O43": [7.22, 5.12, 11.94], "O44": [0.8, 5.19, 4.1], "O45": [1.7, 10.59, 3.31], "O46": [2.89, 6.92, 9.91], "O47": [2.9, 0.8, 9.14], "O48": [0.15, 7.43, 9.55], "O49": [6.61, 10.89, 0.46], "O50": [6.46, 4.93, 3.2], "O51": [9.55, 3.8, 3.85], "O52": [9.9, 0.8, 3.59], "O53": [0.5, 0.48, 5.97], "O54": [8.9, 1.73, 6.65], "O55": [0.16, 10.06, 8.44], "O56": [1.88, 4.11, 11.0], "O57": [9.65, 6.49, 0.62], "O58": [10.59, 9.57, 2.28], "O59": [4.03, 1.57, 0.29], "O60": [0.95, 2.18, 3.07], "O61": [2.92, 6.2, 7.37], "O62": [-0.2, 1.56, 8.88], "Y63": [9.75, 3.48, 7.99], "Y64": [6.03, 9.42, 4.78], "Y65": [4.6, 6.49, 3.45], "Y66": [7.4, 3.78, 4.8], "Y67": [0.33, 2.67, 10.79], "Y68": [7.76, 6.56, 2.3], "Y69": [6.23, 4.97, 9.73], "Y70": [1.9, -1.37, 5.56], "Y71": [1.86, 8.81, 9.34], "Y72": [5.47, 3.79, 1.54], "Y73": [1.27, 5.49, 8.82], "Y74": [7.63, 10.21, 7.83], "Y75": [5.14, 0.53, 1.92], "Y76": [10.67, 8.26, 7.6], "Y77": [8.28, 7.58, 10.51], "Y78": [7.5, 0.82, 10.76], "Y79": [4.35, 10.89, 8.0], "Y80": [6.79, 1.95, 7.79], "Y81": [10.51, 11.75, 7.42], "Y82": [4.1, 4.32, 6.89], "Y83": [-0.35, 5.28, 2.22], "Y84": [9.95, 8.81, 4.38], "Y85": [8.99, 4.65, -0.48], "Y86": [1.83, 1.78, 7.3], "Y87": [1.93, 6.74, 5.53], "Y88": [11.24, 8.05, 11.92], "Y89": [11.06, 2.31, 4.8], "Y90": [4.47, 7.55, 8.27], "Y91": [2.95, 5.94, 0.39], "Y92": [11.67, 0.2, 2.39], "Y93": [2.51, 8.91, 2.22], "Y94": [10.78, 11.05, 10.46], "Y95": [3.64, 2.83, 10.08], "Y96": [8.29, 11.86, 4.87], "Y97": [7.64, 6.74, 7.28], "Y98": [2.63, 3.6, 3.69], "Y99": [5.28, 8.99, 0.15], "Y100": [8.83, 2.24, 2.2], "Y101": [10.34, 5.51, 5.44], "Y102": [4.73, 1.3, 5.06], "Y103": [2.81, -0.21, 11.18], "Y104": [8.48, 10.14, 1.53], "Cl105": [8.5, 4.75, 6.51]}}, "gap_in_hse06_ev": 5.22, "gap_in_r2scan_ev": 4.22, "levels": [{"charges": "+1/0", "above_valence_edge_in_hse06_ev": 4.95, "below_conduction_edge_in_hse06_ev": 0.27, "above_valence_edge_in_r2scan_ev": 4.18, "notes_on_hse06": ["Here the spin changes on the atoms beside the Cl, and hardly on the Cl itself."]}, {"charges": "0/−1", "above_valence_edge_in_hse06_ev": 4.62, "below_conduction_edge_in_hse06_ev": 0.6, "above_valence_edge_in_r2scan_ev": 3.86, "notes_on_hse06": ["Here a carrier lies mainly on the film's atoms beyond the defect's first neighbours at charge −1, in a trap that the film has anyway or that the defect made."]}, {"charges": "+1/−1", "above_valence_edge_in_hse06_ev": 4.79, "below_conduction_edge_in_hse06_ev": 0.43, "above_valence_edge_in_r2scan_ev": 4.02, "notes_on_hse06": ["Here a carrier lies mainly on the film's atoms beyond the defect's first neighbours at charge −1, in a trap that the film has anyway or that the defect made."]}], "vertical_levels": [{"from_charge": "0", "to_charge": "+1", "above_valence_edge_in_hse06_ev": 3.57, "below_conduction_edge_in_hse06_ev": 1.65}], "states_in_hse06": [{"charge": "+1", "unpaired_electrons": 0, "lowest_of_the_charges_tried_at_fermi_levels": "below 4.79 eV", "formation_energy_in_hse06_ev": -0.55, "formation_energy_in_r2scan_ev": 0.2, "correction_included_in_hse06_ev": 0.14, "bonds_of_the_added_Cl": "Y at 2.65, Y at 2.70, Y at 2.72, Y at 2.76, Y at 2.98 Å", "unpaired_electrons_tried_in_either_method": [0], "starts": {"HSE06": 1, "r²SCAN": 7}, "largest_force_ev_per_angstrom": 0.024, "relaxed_positions_of_atoms_that_moved_over_0.15_angstrom": {"O8": [7.32, 13.21, 3.38], "O11": [5.03, 10.97, 3.8], "O20": [9.24, 7.29, 6.08], "O25": [7.36, 2.75, 0.76], "O43": [7.23, 5.51, 11.76], "O49": [6.65, 11.07, 0.55], "O50": [6.36, 4.94, 2.99], "O51": [9.39, 3.69, 3.95], "O54": [9.03, 1.57, 6.61], "O59": [4.21, 1.67, 0.33], "Y63": [9.99, 3.1, 8.17], "Y66": [7.14, 3.58, 4.41], "Y69": [6.2, 5.16, 9.7], "Y72": [5.37, 3.69, 1.42], "Y75": [5.13, 0.45, 2.04], "Y81": [10.58, 11.57, 7.36], "Y97": [7.52, 7.04, 7.39], "Y100": [8.98, 2.25, 2.14], "Cl105": [8.13, 4.5, 6.69]}}, {"charge": "0", "unpaired_electrons": 1, "carriers": "on or beside the defect", "formation_energy_in_hse06_ev": 4.41, "formation_energy_in_r2scan_ev": 4.38, "bonds_of_the_added_Cl": "Y at 2.68, Y at 2.70, Y at 2.75, Y at 2.82, Y at 2.98 Å", "atoms_with_most_spin": [{"atom": "Y66", "spin": 0.24, "from_the_added_atom_angstrom": 2.7, "bonds": "O at 2.14, O at 2.15, O at 2.17, O at 2.32, Cl at 2.70 Å"}, {"atom": "Y97", "spin": 0.17, "from_the_added_atom_angstrom": 2.8, "bonds": "O at 2.17, O at 2.21, O at 2.30, O at 2.36, O at 2.46, Cl at 2.82 Å"}, {"atom": "Y101", "spin": 0.12, "from_the_added_atom_angstrom": 2.7, "bonds": "O at 2.19, O at 2.26, O at 2.27, O at 2.32, O at 2.35, Cl at 2.75, O at 2.87 Å"}], "other_minima": [{"uncorrected_energy_over_this_in_hse06_ev": -0.29, "unpaired_electrons": 1, "carriers": "some trapped elsewhere in the film"}], "unpaired_electrons_tried_in_either_method": [1], "starts": {"HSE06": 2, "r²SCAN": 14}, "largest_force_ev_per_angstrom": 0.022, "relaxed_positions_of_atoms_that_moved_over_0.15_angstrom": {"O5": [5.88, 9.01, 7.05], "O11": [5.06, 11.12, 3.63], "O12": [8.32, 5.81, 9.55], "O16": [6.33, 7.56, 4.48], "O19": [8.15, 2.76, 9.61], "O23": [5.36, 3.34, 8.68], "O26": [11.5, 3.29, 6.69], "O28": [8.39, 8.36, 8.33], "O30": [5.66, 5.97, 7.63], "O40": [-0.49, 4.13, 9.66], "O43": [7.31, 4.97, 12.1], "O50": [6.34, 5.06, 3.16], "O51": [9.49, 3.75, 4.0], "O54": [9.02, 1.57, 6.71], "O55": [0.06, 9.88, 8.48], "O62": [-0.14, 1.32, 9.05], "Y63": [10.07, 2.99, 8.25], "Y64": [5.97, 9.65, 4.78], "Y66": [7.26, 3.82, 4.65], "Y67": [0.44, 2.65, 11.0], "Y69": [6.27, 5.14, 9.68], "Y76": [10.53, 8.08, 7.65], "Y77": [8.17, 7.7, 10.41], "Y81": [10.61, 11.52, 7.37], "Y97": [7.22, 7.13, 6.56], "Cl105": [8.28, 4.56, 7.04]}}, {"charge": "−1", "unpaired_electrons": 0, "carriers": "some trapped elsewhere in the film", "lowest_of_the_charges_tried_at_fermi_levels": "above 4.79 eV", "formation_energy_in_hse06_ev": 9.03, "formation_energy_in_r2scan_ev": 8.24, "correction_included_in_hse06_ev": 0.08, "bonds_of_the_added_Cl": "Y at 2.67, Y at 2.69, Y at 2.74, Y at 2.89, Y at 2.97 Å", "trapped_pairs": [{"what": "a pair of electrons", "mainly_on": [{"atom": "Y67", "share": 0.15, "from_the_added_atom_angstrom": 5.9, "bonds": "O at 2.17, O at 2.18, O at 2.19, O at 2.27, O at 2.70 Å"}, {"atom": "Y78", "share": 0.12, "from_the_added_atom_angstrom": 5.3, "bonds": "O at 2.18, O at 2.27, O at 2.33, O at 2.35, O at 2.39, O at 2.81 Å"}, {"atom": "Y85", "share": 0.12, "from_the_added_atom_angstrom": 4.4, "bonds": "O at 2.19, O at 2.22, O at 2.30, O at 2.33, O at 2.33, O at 2.61 Å"}]}], "other_minima": [{"uncorrected_energy_over_this_in_hse06_ev": 0.13, "unpaired_electrons": 0}, {"uncorrected_energy_over_this_in_hse06_ev": 0.14, "unpaired_electrons": 2}, {"uncorrected_energy_over_this_in_hse06_ev": 0.18, "unpaired_electrons": 2}, {"uncorrected_energy_over_this_in_hse06_ev": 0.41, "unpaired_electrons": 2}], "unpaired_electrons_tried_in_either_method": [0, 2], "starts": {"HSE06": 5, "r²SCAN": 25}, "largest_force_ev_per_angstrom": 0.037, "relaxed_positions_of_atoms_that_moved_over_0.15_angstrom": {"O6": [9.52, 0.38, 1.07], "O8": [7.36, 13.2, 3.48], "O9": [1.37, 9.63, 11.48], "O12": [8.29, 5.89, 9.29], "O19": [7.79, 3.01, 9.4], "O20": [9.24, 7.24, 6.15], "O22": [5.77, 2.89, 5.92], "O23": [5.18, 3.22, 8.57], "O26": [11.13, 3.48, 6.62], "O28": [8.62, 8.54, 8.55], "O32": [6.12, 7.67, 9.88], "O34": [9.62, 6.64, 3.54], "O38": [4.68, 4.54, 10.98], "O41": [10.42, 3.87, 1.24], "O50": [6.34, 4.97, 3.06], "O51": [9.38, 3.67, 4.02], "O54": [8.92, 1.48, 6.73], "O58": [10.55, 9.42, 2.38], "O59": [4.13, 1.71, 0.29], "O62": [0.03, 1.34, 8.77], "Y63": [9.92, 2.89, 8.36], "Y66": [7.15, 3.58, 4.43], "Y67": [0.31, 2.74, 11.06], "Y69": [6.33, 4.86, 9.61], "Y72": [5.43, 3.82, 1.37], "Y75": [5.31, 0.61, 1.92], "Y78": [7.61, 1.01, 10.7], "Y81": [10.63, 11.5, 7.31], "Y83": [-0.34, 5.52, 2.27], "Y94": [10.76, 11.29, 10.46], "Y97": [7.49, 7.04, 7.44], "Y100": [8.97, 2.24, 2.09], "Y101": [10.34, 5.37, 5.55], "Cl105": [8.1, 4.46, 6.76]}}]}